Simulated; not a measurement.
{"formula": "NbMnCoPt", "space_group": "Pmmm", "property": "Bader charges", "method": {"name": "r²SCAN, with Bader's analysis of the density", "program": "our DFT code", "known_error": "In our tests on over 100 crystals, our DFT code's and VASP's mean charges of an element differed by 0.01 e in the median, and by about 0.3 e at most, in perchlorates, where our DFT code's match a calculation with all the electrons."}, "notes": ["A Bader charge is not an oxidation state: in a salt it's usually smaller, and in an alloy it also counts how the atoms share the space.", "Our own script averages the atoms' charges, and gives any maximum of the density on a bond between two like atoms of a non-metal or metalloid to those atoms.", "Electrons between the atoms, as in an electride, count as an atom's unless the density has a maximum there.", "The values leave out spin–orbit coupling.", "The remaining notes are on the crystal's structure and ground state.", "r²SCAN puts the magnetic metals Cr, Fe and Co too low in energy beside many of their compounds, so one that has been made can seem unstable, most of all where that element is among its competing phases.", "r²SCAN can give a metal moments that are too large, or that the real one lacks, and can choose the wrong order."], "values": {"mean_charges_e": {"Nb": 1.19, "Mn": 0.48, "Co": -0.26, "Pt": -1.41}, "mean_basin_volumes_Å3": {"Nb": 13.0, "Mn": 11.0, "Co": 12.5, "Pt": 19.6}}, "structure": {"cell": {"a": 3.73, "b": 3.791, "c": 3.963}, "sites": [["Nb", "1a", 0, 0, 0], ["Mn", "1d", 0.5, 0, 0.5], ["Co", "1f", 0.5, 0.5, 0], ["Pt", "1g", 0, 0.5, 0.5]], "relaxed_in": "r²SCAN", "starting_structure": "a calculated one from the Alexandria database"}, "ground_state": {"method": "r²SCAN", "program": "our DFT code", "energy_above_hull_meV_per_atom": 155, "magnetic_order": "ferrimagnetic"}, "run_times": {"this_property": ["Our DFT code, r²SCAN single point with Bader charges (4 atoms, 3,718 k-points, spin-polarised): 59 s on 16 vCPUs (AMD EPYC)."]}}